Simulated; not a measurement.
{"formula": "Ca2Ag3Cl8", "space_group": "C2/m", "property": "relaxed structure and formation energy", "method": {"name": "r²SCAN+rVV10", "program": "dft"}, "notes": ["A learned potential took the relaxation's first steps, and DFT finished it. No distortion of lower symmetry was looked for, except any that an order of spins or orbitals brings, so the crystal may be unstable against one.", "The hull is built from a list of measured and predicted phases of these elements, in the same method. Most of those were relaxed by a learned potential and then loosely by DFT, which in a few left the potential's cell as it was.", "In our tests the cohesive energies of 22 transition metals missed by 0.4 eV per atom on average, and a compound carries its elements' errors in proportion.", "A label such as Ag1 counts that element's sites, in the structure's order.", "The formation energy is relative to fcc Ag, fcc Ca and Cl₂ molecules.", "Our list of phases has no other structure of this formula, so none was compared.", "Its gap is called direct or indirect in the zone of the magnetic cell, which is twice as large as the crystal's primitive cell and folds its bands.", "r²SCAN+rVV10 can choose the wrong magnetic order, or give one to a crystal that really has none."], "caution": "Some of these results are doubtful; see the notes after them.", "values": {"formation_energy_eV_per_atom": -1.591, "energy_above_hull_meV_per_atom": 61, "cohesive_energy_eV_per_atom": 3.47, "band_gap_eV": 0.19, "gap_is_direct": false, "least_direct_gap_eV": 0.2, "density_g_per_cm3": 3.49, "volume_Å3_per_atom": 25.15, "magnetic_order": "antiferromagnetic", "kind_of_order_is_decided_in_this_method": true, "net_moment_μB_per_formula_unit": 0.0, "dimensions_of_bonding": 3, "is_polar": false, "nearest_neighbours_Å": {"Ag–Cl": 2.57, "Ca–Cl": 2.68}, "neighbours": {"Ag1": "6 Cl (4 at 2.72 and 2 at 2.74 Å) [AgCl₆ octahedron, angles 85 to 95°]", "Ag2": "6 Cl (2 at 2.57, 2 at 2.61 and 2 at 2.90 Å) [AgCl₆ octahedron, uneven bonds, angles 78 to 99°]", "Ca": "6 Cl at 2.68 to 2.84 Å [CaCl₆ octahedron, angles 85 to 103°]", "Cl1": "3 Ag (2 at 2.61 and 1 at 2.74 Å) and 1 Ca at 2.84 Å", "Cl2": "2 Ag at 2.57 Å and 1 Ca at 2.69 Å", "Cl3": "2 Ca at 2.68 and 2.74 Å and 2 Ag at 2.72 and 2.90 Å"}, "shortest_distances_of_other_pairs_Å": {"Ag–Ca": 3.41, "Ag–Ag": 3.79, "Ca–Ca": 3.97}, "lowest_mixture_of_other_formulas": [{"formula": "Ag3Cl4", "space_group": "P-1", "share_of_atoms": 0.538, "formation_energy_eV_per_atom": -0.66, "structure_is_by_analogy": true}, {"formula": "CaCl2", "space_group": "Pbca", "share_of_atoms": 0.462, "formation_energy_eV_per_atom": -2.808, "structure_is_by_analogy": true}], "energy_above_that_mixture_meV_per_atom": 61}, "structure": {"cell": {"a": 12.774, "b": 7.885, "c": 6.508, "beta": 94.02}, "sites": [["Ag", "2a", 0, 0, 0], ["Ag", "4h", 0, 0.2468, 0.5], ["Ca", "4i", 0.2667, 0, -0.0003], ["Cl", "4i", 0.1145, 0, 0.6598], ["Cl", "4i", 0.3937, 0, 0.3478], ["Cl", "8j", 0.1381, 0.2342, 0.1644]], "relaxed_in": "r²SCAN+rVV10", "before_relaxation": {"source": "a calculated one from the Alexandria database", "space_group": "C2/m", "cell": {"a": 13.108, "b": 7.928, "c": 6.899, "beta": 96.8}, "sites": [["Ag", "2a", 0, 0, 0], ["Ag", "4h", 0, 0.2489, 0.5], ["Ca", "4i", 0.2665, 0, 0.0002], ["Cl", "4i", 0.1078, 0, 0.664], ["Cl", "4i", 0.3963, 0, 0.3422], ["Cl", "8j", 0.1416, 0.2326, 0.1528]]}}, "notes_on_the_results": {"notes": ["Through its 6 Cl, Ag1 shares faces with 2 Ca, edges with 4 Ag, and corners with 4 Ca. Through its 6 Cl, Ag2 shares edges with 4 Ag, and corners with 8 Ca. Through its 6 Cl, Ca shares a face with 1 Ag, edges with 2 Ca, and corners with 10 Ag.", "The CaCl₂ in the mixture lies 10 meV per atom below a measured form, which is in space group Pnnm (COD 1011280).", "In r²SCAN+rVV10, a gap as narrow as this crystal's is often half the real one, or less."], "on_the_method": {"known_error": "On compounds with a large volume per atom in our tests, it missed measured formation enthalpies by 0.06 eV per atom and volumes by 1.7% on average. Its competing phases and elements may have used any of our builds. Put on one zero, their energies agreed within 0.13 meV per atom in nine of ten, but about one magnetic run in fifty ended in another state."}}, "run_times": {"relaxation_and_ground_state": ["The learned potential PET-MAD, first guess at the structure, which DFT may not use (13 atoms): 12 s on 4 vCPUs (AMD EPYC).", "r²SCAN+rVV10 single point, 2 runs (13 atoms): 18 s (72 k-points, light settings) and 21 s (30 k-points, spin-polarised) on 4 vCPUs (Intel Xeon).", "r²SCAN+rVV10 single point, 15 runs (spin-polarised): from 7 s (13 atoms, 72 k-points, light settings) to 3.7 min (26 atoms, 192 k-points) on 16 vCPUs, summing to 12 min.", "r²SCAN+rVV10 relaxation (13 atoms, 135 k-points, spin-polarised, 10 steps): 35 s on 16 vCPUs (AMD EPYC).", "r²SCAN+rVV10 single point with band energies, 3 runs (26 atoms, 192 k-points, spin-polarised): from 3.0 min (bands at 134 k-points) to 6.0 min (bands at 119 k-points) on 16 vCPUs, summing to 13 min.", "Together these used 6.8 vCPU-hours."]}}